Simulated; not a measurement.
{"formula": "Na2Ir(OH)6", "space_group": "P-1", "property": "Mössbauer parameters", "of": {"nucleus": "193Ir"}, "method": {"name": "r²SCAN+rVV10", "program": "dft", "known_error": "These runs use the DFT code's usual PAW data, as the ground state did."}, "notes": ["The hyperfine field rests on the calculated magnetic order, leaves out its orbital and dipolar parts, which can be as large, and isn't given as a value. It has hardly been tested at this nucleus, and may be several times off.", "Spin–orbit coupling is left out, which can move the gradients at and beside Ir. In our tests it moved some heavy elements' by next to nothing, and Bi's in Bi₂Se₃ by over half.", "The gradients are those of the magnetic state, whose order, uneven filling of the orbitals or slight distortion can give a site a gradient or an asymmetry that the structure's symmetry forbids.", "The gradient at Ir depends on how its open d shell is filled, which spin–orbit coupling, left out here, can change. In our tests on four salts of Fe with nearly degenerate d orbitals, the splittings were mostly 1.6 to 3 times too large.", "The remaining notes are on the crystal's structure and ground state.", "Without a U, the gap in r²SCAN+rVV10 of a compound with moments on an open d shell can be several times too narrow.", "The magnetic orders were compared without spin–orbit coupling, which is strong on Ir, and can change which is lowest.", "r²SCAN+rVV10 can choose the wrong magnetic order, or give one to a crystal that really has none."], "values": {"sites": {"Ir": {"isomer_shift_mm_per_s": -1.1, "quadrupole_splitting_mm_per_s": -5.49, "Vzz_1e21_V_per_m2": -33.4, "asymmetry": 0.63, "Vzz_axis": "at 65° to its shortest bond (to O)", "contact_hyperfine_field_T": null}}}, "structure": {"cell": {"a": 5.643, "b": 5.706, "c": 5.725, "alpha": 60.53, "beta": 61.25, "gamma": 60.99}, "sites": [["Na", "2i", 0.3362, 0.3307, 0.3349], ["Ir", "1a", 0, 0, 0], ["O", "2i", 0.0915, 0.3632, 0.7871], ["O", "2i", 0.2076, 0.9185, 0.6259], ["O", "2i", 0.3733, 0.7912, 0.0753], ["H", "2i", 0.1078, 0.8244, 0.6208], ["H", "2i", 0.1738, 0.3811, 0.8895], ["H", "2i", 0.3749, 0.8598, 0.1991]], "relaxed_in": "r²SCAN+rVV10", "starting_structure": "a calculated one from the Open Quantum Materials Database"}, "ground_state": {"method": "r²SCAN+rVV10", "program": "dft", "energy_above_hull_meV_per_atom": 21, "magnetic_order": "antiferromagnetic"}, "notes_on_the_results": {"notes": ["The parameters are for atoms at rest. Velocities are for the γ ray of 73 keV. The splitting has the sign of eQVzz, for the ground level's tabulated quadrupole moment Q of +751 mb (Stone, IAEA, INDC(NDS)-0833, 2021).", "At Ir the calculation gives a contact hyperfine field of size 39.0 T.", "By Löwdin's projections in the DFT code, Ir's d orbitals hold 6.99 electrons, and dxy + dx²−y² − (dxz + dyz)/2 − dz² is −0.59, with z along the axis of Vzz. These counts move charge from anions to cations, so they compare only between sites with like neighbours, and to about 0.03 electron. A positive imbalance makes Vzz more positive, but uneven p orbitals, which aren't counted, often outweigh it.", "The isomer shift is against Ir metal, from the density at the nucleus by a straight line that is fitted to the measured shifts of 7 sites. So few sites make the known error itself unsure, and five of them are complex ions, which we calculated in salts of our own choice.", "The remaining notes are on the crystal's structure and ground state.", "The crystal's relaxation began in space group R-3 with 15 atoms in the primitive cell, and didn't keep that symmetry.", "We don't give the band gap with spin–orbit coupling, which is in doubt."]}, "run_times": {"this_property": ["r²SCAN+rVV10 single point with electric field gradients (30 atoms, 150 k-points, spin-polarised): 43 s on 16 vCPUs (Intel Xeon).", "r²SCAN+rVV10 single point (30 atoms, 150 k-points, spin-polarised): 36 s on 16 vCPUs (AMD EPYC).", "Together these used 21 vCPU-minutes."]}}